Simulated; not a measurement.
{"formula": "K3Na2SnP3", "space_group": "Cmce", "property": "point defect", "of": {"defect": "Sn on Na's site", "site": ["Na", "8d", 0.2446, 0, 0]}, "method": {"name": "r²SCAN+rVV10 supercell at one k-point, searched from several starting structures in PBEsol, corrected for its size, and set against HSE06's band edges", "program": "VASP 6.6.1, with our DFT code for the band edges and the permittivity, and pydefect 0.10.1 for the correction"}, "notes": ["Charges from +3 to −1 were calculated, in a supercell of 72 atoms whose images lie 10.5 Å apart. There, at one mean-value k-point, away from Γ, VASP relaxed 17 defect structures with PBEsol, and then, with r²SCAN+rVV10, the best at each charge that the defect held. A relaxation stops, often at its first step in the second functional, once it is predicted to gain under 4 meV more in the first or 8 meV in the second, and that gain is counted. One that runs out of steps may have up to 50 meV left. The size correction (after Kumagai and Oba) uses a static permittivity of 8.6 to 13.2 by axis. Of two sites it is on the one that is lowest at a charge of +3, by 0.45 eV in PBEsol. Its other charges were started only there, and on another site its levels may differ.", "The remaining notes are on the crystal's structure and ground state.", "The gap in r²SCAN+rVV10 is typically 20 to 30% too narrow, by our tests."], "caution": "Some of these results are doubtful; see the notes after them.", "structure": {"cell": {"a": 19.827, "b": 6.617, "c": 14.904}, "sites": [["K", "8f", 0, 0.2359, 0.1802], ["K", "16g", 0.1673, 0.228, 0.8239], ["Na", "8d", 0.0808, 0, 0], ["Na", "8d", 0.2446, 0, 0], ["Sn", "8d", 0.4114, 0, 0], ["P", "8f", 0, 0.2043, 0.407], ["P", "16g", 0.1583, 0.2205, 0.604]], "relaxed_in": "r²SCAN+rVV10", "starting_structure": "a calculated one from the Materials Project"}, "values": {"host_band_gap_eV": 1.82, "stable_charges": [3, 2, 1, 0], "transition_levels": [{"charges": "+3/+2", "above_valence_band_eV": 0.4, "below_conduction_band_eV": 1.42}, {"charges": "+2/+1", "above_valence_band_eV": 0.67, "below_conduction_band_eV": 1.15}, {"charges": "+1/0", "above_valence_band_eV": 1.62, "below_conduction_band_eV": 0.21}], "formation_energy_with_fermi_level_at_valence_band_top_eV": {"+3": -0.91, "+2": -0.51, "+1": 0.16, "0": 1.78, "-1": 3.61}, "formation_energy_with_fermi_level_in_mid_gap_eV": 1.08, "growth_for_these_energies": {"favours_the_defect": "most", "chemical_potentials_from_elements_at_0_K_eV": {"Sn": -0.13, "Na": -0.49}, "in_equilibrium_with": ["solid KSnP (structure by analogy)"]}, "opposite_growth": {"chemical_potentials_from_elements_at_0_K_eV": {"Sn": -0.78, "Na": -0.29}, "in_equilibrium_with": ["solid K₅P₄ (structure by analogy)", "solid Na₃P from the Materials Project", "solid K₂NaP (structure by analogy)"], "adds_to_formation_energy_eV": 0.85}, "unpaired_electrons": {"+3": 0, "+2": 1, "+1": 0, "0": 1}, "capture_of_a_carrier": {"charge_before": 2, "captures": "electron", "zero_phonon_line_eV": 1.15, "relaxation_energy_eV": 0.42, "mean_phonon_energy_meV": 24, "huang_rhys_factor": 17.8, "classical_barrier_to_nonradiative_capture_eV": 0.32, "emission_peak_if_radiative_eV": 0.73, "emission_width_at_300_K_eV": 0.36}}, "ground_state": {"method": "r²SCAN+rVV10", "program": "our DFT code", "energy_above_hull_meV_per_atom": 0, "magnetic_order": "none"}, "notes_on_the_results": {"notes": ["Aligned by the mean electrostatic potential, HSE06's valence-band top lies 0.27 eV below r²SCAN+rVV10's, and its conduction-band bottom 0.10 eV above r²SCAN+rVV10's, whose gap is 1.45 eV with the supercell's settings. These values leave out spin–orbit coupling, which hardly changes the ground state's gap. Unless it is said below, a deep level stays put while those edges move, so its depth changes by that edge's shift.", "No negative state was found to be stable in the gap (though the crossing (0/−1) lies only 0.01 eV inside the conduction band).", "At a charge of +3, it has 4 P at 2.59 to 2.64 Å, 3 Na at 3.31 to 3.42 Å, 1 Sn at 3.47 Å and 2 K at 3.57 Å, where Na had 4 P at 2.87 to 2.96 Å, 3 Na at 3.25 to 3.32 Å, 1 Sn at 3.31 Å and 2 K at 3.39 Å. At a charge of +2, with one unpaired electron and 63% of the atoms' spin on one Sn and three P, it has 4 P at 2.65 to 2.76 Å, 3 Na at 3.31 to 3.44 Å, 1 K at 3.45 Å and 1 Sn at 3.45 Å, where Na had 4 P at 2.87 to 2.96 Å, 3 Na at 3.25 to 3.32 Å, 1 Sn at 3.31 Å and 2 K at 3.39 Å (of which 1 K is now 3.61 Å away). At a charge of +1, it has 4 P at 2.70 to 2.95 Å, 3 Na at 3.29 to 3.46 Å, 1 K at 3.35 Å and 1 Sn at 3.45 Å, where Na had 4 P at 2.87 to 2.96 Å, 3 Na at 3.25 to 3.32 Å, 1 Sn at 3.31 Å and 2 K at 3.39 Å (of which 1 K is now 3.64 Å away). At a charge of 0, with one unpaired electron and 57% of the atoms' spin on one Sn and three P, it has 4 P at 2.75 to 2.90 Å, 3 Na at 3.31 to 3.41 Å, 2 K at 3.39 to 3.59 Å and 1 Sn at 3.43 Å, where Na had 4 P at 2.87 to 2.96 Å, 3 Na at 3.25 to 3.32 Å, 1 Sn at 3.31 Å and 2 K at 3.39 Å.", "At a charge of +2 the defect can capture an electron from the conduction-band bottom, which frees 1.15 eV. The atoms then move, by 3.0 amu^½ Å in mass-weighted distance, and give 0.42 eV to phonons, so the emission peaks at 0.73 eV. Of that relaxation, 0.14 eV is the correction for the cell's size, mostly for the ions' polarisation beyond it. The motion and its forces are only those within the cell. By the forces that set off that motion, the phonons' mean energy is 24 meV, and so the Huang–Rhys factor is 18. That makes the band 0.24 eV wide at half its height in the cold, and 0.36 eV at 300 K. The two states' parabolas cross 0.32 eV up, which is the classical barrier to capture without light. Any error in HSE06's gap passes into these energies. Stiff modes rule the phonons' mean energy, so the Huang–Rhys factor is a lower bound. In our tests in GaN, this method's emission peaks were 0.15 to 0.9 eV too low.", "With the Fermi level less than 0.30 eV above the valence-band top its energy is below zero, so it would form until it had pushed the Fermi level back.", "The size correction reaches 1.6 eV, so the energy at a charge of +3 is less sure. Only the nearest neighbours are listed, so longer bonds may be left out."], "on_the_method": {"known_error": "This sort of defect wasn't checked systematically, but donors' levels deeper than 0.1 eV were 0.4 eV from measured ones on average, and anion vacancies' 0.6 eV; formation energies were 0.5 eV off for Schottky and Frenkel pairs, nearly all in halides, and a like calculation of neutral oxygen vacancies was 0.8 eV off."}}, "run_times": {"this_property": ["Our DFT code, r²SCAN single point (36 atoms, 12 k-points): 25 s on 4 vCPUs (AMD EPYC).", "Our DFT code, r²SCAN single point (36 atoms, 48 k-points): 17 s on 16 vCPUs (AMD EPYC).", "Our DFT code, r²SCAN single point with band energies, 3 runs (36 atoms): from 10 s (24 k-points, bands at 4 k-points) to 27 s (12 k-points, bands at 59 k-points) on 16 vCPUs (AMD EPYC), summing to 57 s.", "Our DFT code, HSE06 single point with band energies (36 atoms, 6 k-points, bands at 2 k-points): 2.8 min on 32 vCPUs (Intel Xeon).", "Our DFT code, r²SCAN DFPT Γ-point phonons, permittivity and Born charges with their ground state (36 atoms, 16 k-points, further k-points of its own for the field's response): 3.0 min on 16 vCPUs (AMD EPYC).", "pydefect, finite-size charge corrections, 20 runs: 2 s each on 4 vCPUs (AMD EPYC), summing to 40 s.", "Its runs, timed or not, include those on the perfect crystal, and any on an element, but not those behind its hull of competing phases."]}}